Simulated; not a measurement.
{"formula": "Zn2CoPoO6", "space_group": "C2/c", "property": "band gap", "method": {"name": "HSE06, without phonons or spin–orbit coupling", "program": "dft", "known_error": "In our tests on 44 magnetic insulators of 3d metals, HSE06 missed the measured gap, mostly an edge of absorption, by 0.7 eV on average, and was usually too wide."}, "notes": ["The least direct gap is taken within one spin.", "Spin–orbit coupling, which is left out, may narrow or close this gap.", "In our tests on 27 insulators with polonium, it took 0.7 eV off the gap in the median, and up to 1.5.", "HSE06 can hold up moments and open a false gap in a compound that is really a metal, as many with one d electron or a mixed valence are.", "HSE06 with spin–orbit coupling isn't set up here for magnets.", "Coordinates of k are in the reciprocal axes of the conventional cell.", "The remaining notes are on the crystal's structure and ground state.", "Nearly all the compounds of Po from which the hull is built are copies of like elements' compounds, so a missing competing phase is likelier than usual.", "The ground state's two gaps alone don't show whether spin–orbit coupling has inverted the bands.", "r²SCAN+U can choose the wrong magnetic order, or give one to a crystal that really has none."], "caution": "The crystal's structure or ground state is in some doubt; see the notes after the results.", "structure": {"cell": {"a": 9.838, "b": 9.198, "c": 5.434, "beta": 99.18}, "sites": [["Zn", "8f", 0.1905, 0.0958, 0.3074], ["Co", "4e", 0, 0.4123, 0.25], ["Po", "4e", 0, 0.7657, 0.25], ["O", "8f", 0.1085, 0.2536, 0.102], ["O", "8f", 0.1083, 0.4091, 0.6194], ["O", "8f", 0.1322, 0.0863, 0.6357]], "relaxed_in": "r²SCAN+U (U = 2.3 eV on Co)", "starting_structure": "a guess, made by putting other elements into another crystal's structure, with its cell estimated from like compounds, by learned potentials and a fit to DFT's volumes"}, "values": {"band_gap_eV": 0.63, "gap_type": "indirect", "valence_top_at": "zone-boundary point k = (1, 0, 0)", "conduction_bottom_at": "Γ", "least_direct_gap_eV": 0.69, "least_direct_gap_at": "Γ", "band_gap_with_spin_orbit_eV": null, "sizes_of_the_largest_moments_within_atomic_spheres_μB": {"Co": 2.63}}, "ground_state": {"method": "r²SCAN+U", "program": "dft", "energy_above_hull_meV_per_atom": 79, "band_gap_eV": 0.07, "band_gap_with_spin_orbit_eV": 0.09, "magnetic_order": "ferromagnetic", "kind_of_order_is_decided_in_this_method": false}, "notes_on_the_results": {"notes": ["Both edges belong to the minority spin.", "The remaining notes are on the crystal's structure and ground state.", "The magnetic order is undecided, since the lowest states are too close to rank with confidence."]}, "run_times": {"this_property": ["HSE06 single point with band energies, 3 runs (20 atoms, 36 k-points, bands at 5 k-points, spin-polarised): 2.5 to 2.9 min each on 16 vCPUs (Intel Xeon), summing to 8.0 min.", "PBEsol+U single point, 2 runs (20 atoms, 12 k-points, spin-polarised): 38 to 48 s each on 4 vCPUs (Intel Xeon).", "PBEsol+U search for the lowest filling of the orbitals (20 atoms, 12 k-points, spin-polarised, light settings): 5.9 min on 4 vCPUs (Intel Xeon).", "Together these used 2.6 vCPU-hours."]}}